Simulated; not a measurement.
{"subject": "Diffusion of one Mo adatom on Cu(110) under 1.5% of biaxial tension", "series": ["Adatoms on Cu(110) under 1.5% of biaxial tension, in which the adatom changes", "Mo adatoms on Cu(110), under strain, in which the biaxial strain changes"], "substrate": "The cell has Cu₈₄ and one adatom, in 10.22 × 10.84 Å at 90°, and is 23.1 Å high. It was cut from the fcc crystal (a = 3.561 Å in r²SCAN+rVV10), with close-packed rows along x, and its lowest 36 atoms are held. The clean slab was relaxed in each semilocal method, also from one random shake, which found nothing lower by over 0.02 eV. No other reconstruction was tried, whatever the real face does.", "method": {"r²SCAN+rVV10": "Plane-wave PAW in the DFT code, with a cutoff of 450 eV (the middle of a smooth one), 3 × 3 k-points centred on Γ, Gaussian smearing of 0.15 eV extrapolated to zero, and a dipole correction. Spin is collinear, with a free moment. Each site and saddle is converged to 0.03 eV/Å on DFT's own forces, and each saddle's DFT curvature along its path is negative or nearly zero, unless a doubt says otherwise. Forces had an SCF tolerance of 1e-6 eV an atom, which is looser than the default. Each energy had the default, and the program's search for lower electronic states.", "PBEsol": "Converged in the same way at its own lattice constant (+0.1%), with a cutoff of 420 eV. Its points began at r²SCAN+rVV10's, and it had no search of its own for other sites or paths.", "RPBE": "Converged in the same way at its own lattice constant (+3.2%), with a cutoff of 420 eV. Its points began at r²SCAN+rVV10's, and it had no search of its own for other sites or paths.", "search": "The learned potential PET-MAD-S v1.6.0 and then PET-OMat-S v1.0.0, corrected to this case's 22 r²SCAN+rVV10 points, proposed the structures. From 7 unlike places it found 1 site and traced 2 paths between sites, and 2 exchanges with one surface atom, of which DFT followed the lowest if it came within about 0.6 eV of the hops. Every energy here is DFT's, but which sites a saddle joins, and the stability of each point in other directions, rest on that corrected potential.", "left_out": "The energies have no zero-point or thermal part, and no spin–orbit coupling. The cell is neutral, and the surface has no defects but those named."}, "known_errors": ["No measurement on a strained, capped, alloyed or partly covered metal was compared. Against 87 measured barriers on flat faces, mostly of metals, r²SCAN+rVV10's median error is 26% (0.08 eV), more often too high than too low, which misses our mark of 20%. Between cases that share an adatom or a substrate and differ by over 0.1 eV, it has the right order in 169 of 186 pairs, with a mean error of 47% of the mean difference. The measurements have errors too, and those of different laboratories sometimes differ severalfold. On the 67 that all three have, the median errors are 25% in r²SCAN+rVV10, 26% in PBEsol and 19% in RPBE.", "Against 26 measured adsorption energies of metal atoms, nearly all on metals, r²SCAN+rVV10's median error is 26% (0.53 eV; always guessing the measured median gives 15%), and it binds too strongly in 21. That misses our mark of 10%.", "A harder search from other starts, begun on another potential, was made for 24 random cases of this sort. It changed none of 31 barriers by over 0.03 eV, and 2 more had a value in only one of the searches. Rearranged structures are only met by chance, and it met one over 0.1 eV below the usual search's lowest in 1 of those cases. In one its lowest site was 1.6 eV (20%) higher.", "In 15 random cases on flat metals, two more layers with a finer k-mesh and more vacuum changed barriers by a mean of 0.01 eV (2% of their mean size) and at most 0.03 eV, and adsorption energies by a mean of 0.04 eV (1% or less of their mean size) and at most 0.14 eV. In 1 case the larger cell gave no barrier. In one more the two cells' lowest sites were unlike structures, 2.8 eV apart.", "In 11 random cases on flat metals, a wider cell changed barriers by a mean of 0.01 eV (3% of their mean size) and at most 0.07 eV, and adsorption energies by a mean of 0.04 eV (1% of their mean size) and at most 0.11 eV. In one more the two cells' lowest sites were unlike structures, 1.1 eV apart."], "meanings": "An adsorption energy is from the clean slab and the free atom, and is negative where the atom binds. A barrier for hopping is the highest saddle on the lowest route that was found from the adatom's lowest site to a copy of it, less that site's energy. A structure counts as rearranged, and not as a site, if an atom of the slab has left its place, or if the adatom lies over 2 Å below where it would touch the slab from above (by covalent radii). In an exchange the adatom takes a surface atom's place, and that atom becomes the adatom. Its barrier also counts from the lowest site.", "doubts": ["Some of these results are doubtful; see the notes after them."], "energies_eV": {"barrier for hopping, in the easiest direction": {"r²SCAN+rVV10": 0.15, "PBEsol": 0.185, "RPBE": 0.153}, "barrier for hopping, in any other direction": {"r²SCAN+rVV10": 1.282, "PBEsol": 1.635, "RPBE": 1.23}, "barrier for exchange with a surface atom": {"r²SCAN+rVV10": 0.25, "PBEsol": 0.185, "RPBE": 0.177}, "adsorption energy": {"r²SCAN+rVV10": -3.094, "PBEsol": -3.708, "RPBE": -2.604}, "adsorption energy in the rearranged structure": {"r²SCAN+rVV10": -3.514}}, "agreement_between_methods": ["The barrier for hopping spans 0.035 eV among these 3 methods, or 22% of their mean size.", "The adsorption energy spans 1.104 eV among these 3 methods, or 35% of their mean size.", "Of the easiest hop and exchange, the easiest hop is lower in r²SCAN+rVV10 and RPBE, while the two lie within 0.02 eV in PBEsol.", "They agree on the sign of each energy that more than one of them gives."], "rates_per_second": {"about": "At 25, 100, 250 and 400 °C, for crossing one copy of that saddle from the site that its barrier counts from, by transition-state theory with no tunnelling or recrossing. Every method takes r²SCAN+rVV10's prefactors, which treat the adatom alone, on a held slab, as a quantum harmonic oscillator. The prefactors haven't been checked against measurements, and an error of 0.1 eV in a barrier changes a rate 49-fold at 25 °C and 5.6-fold at 400 °C.", "hopping, in the easiest direction": {"prefactor": "1.5e12, 1.5e12, 1.5e12, 1.5e12 (from vibrations of 1.8, 3.5 and 4.0 THz at the site, and 3.9 and 4.3 THz across the saddle)", "note": "The barrier is under 3 kT from 400 °C in r²SCAN+rVV10 and RPBE. The motion is then no longer by separate hops, and the rate is only a scale.", "r²SCAN+rVV10": "4.4e9, 1.4e10, 5.5e10, 1.1e11", "PBEsol": "1.1e9, 4.8e9, 2.5e10, 6.3e10", "RPBE": "3.9e9, 1.3e10, 5.1e10, 1.1e11", "fastest_over_slowest": "3.9, 3, 2.2, 1.8"}, "hopping, in any other direction": {"prefactor": "3.2e12, 3.2e12, 3.2e12, 3.2e12 (from vibrations of 1.8, 3.5 and 4.0 THz at the site, and 2.2 and 3.7 THz across the saddle)", "r²SCAN+rVV10": "6.8e-10, 1.5e-5, 1.4e0, 7.9e2", "PBEsol": "7.3e-16, 2.6e-10, 5.6e-4, 1.8e0", "RPBE": "5.2e-9, 7.7e-5, 4.5e0, 1.9e3", "fastest_over_slowest": "7.0e6, 3.0e5, 8.0e3, 1.1e3"}, "exchange with a surface atom": {"prefactor": "1.5e12, 1.5e12, 1.5e12, 1.5e12 (assumed to be that for hopping in the easiest direction, so these rates may be tenfold off or more)", "r²SCAN+rVV10": "9.0e7, 6.4e8, 5.9e9, 2.0e10", "PBEsol": "1.1e9, 4.8e9, 2.5e10, 6.3e10", "RPBE": "1.5e9, 6.2e9, 3.0e10, 7.2e10", "fastest_over_slowest": "17, 9.7, 5, 3.5"}}, "routes_in_r²SCAN+rVV10": {"barrier for hopping, in the easiest direction": "The route runs along the close-packed rows. On the corrected potential the route has 1 move, of 2.6 Å, and advances by (2.6, 0.0) Å.", "barrier for hopping, in any other direction": "The route runs across the close-packed rows. On the corrected potential the route has 1 move, of 3.6 Å, and advances by (0.0, 3.6) Å.", "barrier for exchange with a surface atom": "On the corrected potential the Cu atom that is pushed out ends 4.6 Å from where the adatom was, across the close-packed rows."}, "sites_and_saddles_in_r²SCAN+rVV10": {"lowest site": {"place": "a hollow of the trough", "nearest_neighbours_A": "1 Cu at 2.57, 2 Cu at 2.60, 2 Cu at 2.68", "height_over_the_clean_slab's_outermost_atom_A": 1.39, "most_displaced_atom_of_the_slab": "Cu, by 0.08 Å", "adatom's_Bader_charge_e": 0.4, "adatom's_Hirshfeld_moment_muB": 3.73, "cell's_moment_muB": 4.07, "change_in_the_work_function_eV": -0.36, "atoms_around_the_adatom_A": "Mo 0.00 0.00 0.00; Cu -0.13 0.00 -2.57; Cu 1.15 -1.89 -1.38; Cu 1.15 1.89 -1.38; Cu -1.39 1.83 -1.36; Cu -1.39 -1.83 -1.36; Cu 2.40 0.00 -2.43; Cu -2.68 0.00 -2.46"}, "saddle of the hop in the easiest direction": {"energy_over_the_lowest_site_eV": 0.15, "place": "a long bridge, in the trough", "nearest_neighbours_A": "2 Cu at 2.46, 2 Cu at 2.72", "height_over_the_clean_slab's_outermost_atom_A": 1.34, "most_displaced_atom_of_the_slab": "Cu, by 0.23 Å", "adatom's_Bader_charge_e": 0.41, "adatom's_Hirshfeld_moment_muB": 3.71, "cell's_moment_muB": 4.03, "change_in_the_work_function_eV": -0.35, "adatom's_rough_share_of_the_motion_along_the_path": 0.9, "atoms_around_the_adatom_A": "Mo 0.00 0.00 0.00; Cu 0.00 -2.04 -1.38; Cu 0.00 2.04 -1.38; Cu 1.25 0.00 -2.42; Cu -1.25 0.00 -2.42; Cu -2.50 -1.79 -1.29; Cu -2.50 1.80 -1.29; Cu 2.50 -1.79 -1.29; Cu 2.50 1.80 -1.29; Cu 0.00 1.83 -3.77; Cu 0.00 -1.82 -3.77"}, "saddle of the hop in another direction": {"energy_over_the_lowest_site_eV": 1.282, "place": "a short bridge, on a row", "nearest_neighbours_A": "2 Cu at 2.53", "height_over_the_clean_slab's_outermost_atom_A": 2.1, "most_displaced_atom_of_the_slab": "Cu, by 0.08 Å", "adatom's_Bader_charge_e": 0.32, "adatom's_Hirshfeld_moment_muB": 4.63, "cell's_moment_muB": 4.88, "change_in_the_work_function_eV": -0.53, "adatom's_rough_share_of_the_motion_along_the_path": 0.97, "atoms_around_the_adatom_A": "Mo 0.00 0.00 0.00; Cu -1.34 0.00 -2.14; Cu 1.35 0.00 -2.14; Cu 0.00 -1.80 -3.19; Cu 0.00 1.80 -3.19; Cu -1.28 -3.61 -2.09; Cu -1.28 3.61 -2.09; Cu 1.28 -3.61 -2.09; Cu 1.28 3.61 -2.09; Cu -3.84 0.00 -2.09; Cu 3.84 0.00 -2.09"}, "saddle of the exchange": {"energy_over_the_lowest_site_eV": 0.25, "nearest_neighbours_A": "1 Cu at 2.48, 1 Cu at 2.52, 1 Cu at 2.56, 1 Cu at 2.71, 1 Cu at 2.82", "height_over_the_clean_slab's_outermost_atom_A": 1.14, "most_displaced_atom_of_the_slab": "Cu, by 0.83 Å", "adatom's_Bader_charge_e": 0.4, "adatom's_Hirshfeld_moment_muB": 3.49, "cell's_moment_muB": 3.85, "change_in_the_work_function_eV": -0.23, "adatom's_rough_share_of_the_motion_along_the_path": 0.34, "atoms_around_the_adatom_A": "Mo 0.00 0.00 0.00; Cu 0.31 -2.32 -0.82; Cu 0.31 2.21 -1.16; Cu -1.00 0.29 -2.34; Cu 1.53 0.27 -2.22; Cu -2.11 -1.52 -1.09; Cu -2.21 2.02 -1.09; Cu 2.70 -1.56 -1.09; Cu 2.81 2.07 -1.11; Cu 0.28 -1.58 -3.45; Cu 0.28 2.10 -3.57; Cu -3.54 0.24 -2.22"}, "end of the exchange": {"nearest_neighbours_A": "2 Cu at 2.62, 3 Cu at 2.63, 2 Cu at 2.65, 1 Cu at 2.67", "height_over_the_clean_slab's_outermost_atom_A": 0.26, "most_displaced_atom_of_the_slab": "Cu, by 2.72 Å, with its neighbours 1 Cu at 2.36, 1 Cu at 2.38, 1 Cu at 2.42, 1 Cu at 2.56, 1 Mo at 2.62 Å", "place": "in the place of the atom that it pushed out", "adatom's_Bader_charge_e": 0.51, "adatom's_Hirshfeld_moment_muB": 2.89, "cell's_moment_muB": 3.41, "change_in_the_work_function_eV": -0.08, "atoms_around_the_adatom_A": "Mo 0.00 0.00 0.00; Cu 1.30 -1.81 -1.38; Cu -1.66 -1.84 0.87; Cu 1.29 1.83 -1.38; Cu 2.62 0.01 -0.26; Cu -1.29 1.83 -1.38; Cu 0.00 0.02 -2.65; Cu -2.64 0.08 -0.22; Cu -1.31 -1.81 -1.46; Cu -0.06 -3.54 -0.20; Cu -0.01 3.59 -0.25; Cu 2.55 0.01 -2.67; Cu -2.57 0.02 -2.66"}}, "clean_surface": {"work_function_eV": {"r²SCAN+rVV10": 4.48, "PBEsol": 4.52, "RPBE": 4.22}, "top_layer's_d_band_centre_from_the_Fermi_level_eV": {"r²SCAN+rVV10": {"Cu": -2.39}}}, "free_atom": {"moment_muB": {"r²SCAN+rVV10": 6.0, "PBEsol": 6.0, "RPBE": 6.0}}, "notes_on_the_results": {"doubts": ["The search met a structure in which the atom has gone beneath the surface, or displaced or reacted with its atoms, and which is 0.42 eV lower in r²SCAN+rVV10. So any barriers are those of a metastable adatom. In r²SCAN+rVV10 that structure is the exchange's end."]}, "run_times": ["r²SCAN+rVV10 relaxation of a bulk metal in the DFT code (1 atoms): 8 s on 8 vCPUs (AMD EPYC).", "r²SCAN+rVV10 relaxation of a clean slab (84 atoms): 419 s on 16 vCPUs (AMD EPYC).", "search for sites and paths on the learned potential PET-MAD-S v1.6.0 (85 atoms): 286 s on 8 vCPUs (AMD EPYC).", "r²SCAN+rVV10 single points that steer the search in the DFT code, 5 runs (85 atoms): 202 to 593 s each on 16 vCPUs (AMD EPYC, Intel Xeon, Intel Xeon 6975P-C).", "search for sites and paths on the learned potential PET-OMat-S v1.0.0, corrected to the DFT points so far, 4 runs (85 atoms): 172 to 344 s each on 8 vCPUs (AMD EPYC).", "r²SCAN+rVV10 points that settle a minimum, and its search for lower states, in the DFT code, 2 runs (85 atoms): 441 to 756 s each on 16 vCPUs (AMD EPYC, Intel Xeon).", "r²SCAN+rVV10 points that settle a saddle, and its search for lower states, in the DFT code, 4 runs (85 atoms): 607 to 1,478 s each on 16 vCPUs (AMD EPYC 9755, Intel Xeon).", "r²SCAN+rVV10 single point of a clean slab, with the search for lower states, in the DFT code (84 atoms): 804 s on 16 vCPUs (AMD EPYC).", "r²SCAN+rVV10 states of a free atom in the DFT code (1 atoms): 25 s on 8 vCPUs (AMD EPYC).", "r²SCAN+rVV10 single points for the adatom's vibrations in the DFT code, 3 runs (85 atoms): 832 to 1,288 s each on 16 vCPUs (AMD EPYC 9755, Intel Xeon, Intel Xeon 6975P-C).", "PBEsol relaxation of a bulk metal in the DFT code (1 atoms): 7 s on 8 vCPUs (AMD EPYC).", "PBEsol relaxation of a clean slab, 2 runs (84 atoms): 74 to 905 s each on 16 vCPUs (Intel Xeon).", "PBEsol single point of a clean slab, with the search for lower states, in the DFT code (84 atoms): 479 s on 16 vCPUs (AMD EPYC).", "PBEsol states of a free atom in the DFT code (1 atoms): 10 s on 8 vCPUs (AMD EPYC).", "PBEsol points that settle a minimum, and its search for lower states, in the DFT code (85 atoms): 682 s on 16 vCPUs (Intel Xeon).", "PBEsol points that settle a saddle, and its search for lower states, in the DFT code, 3 runs (85 atoms): 448 to 676 s each on 16 vCPUs (AMD EPYC, Intel Xeon, Intel Xeon 6975P-C).", "RPBE relaxation of a bulk metal in the DFT code (1 atoms): 6 s on 8 vCPUs (AMD EPYC).", "RPBE relaxation of a clean slab, 2 runs (84 atoms): 24 to 613 s each on 16 vCPUs (Intel Xeon).", "RPBE single point of a clean slab, with the search for lower states, in the DFT code (84 atoms): 561 s on 16 vCPUs (Intel Xeon).", "RPBE states of a free atom in the DFT code (1 atoms): 9 s on 8 vCPUs (AMD EPYC).", "RPBE points that settle a minimum, and its search for lower states, in the DFT code (85 atoms): 471 s on 16 vCPUs (Intel Xeon).", "RPBE points that settle a saddle, and its search for lower states, in the DFT code, 3 runs (85 atoms): 433 to 854 s each on 16 vCPUs (AMD EPYC, AMD EPYC 9755, Intel Xeon)."]}